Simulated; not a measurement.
{"formula": "Sr3Mn2Cu2As4", "space_group": "P-3m1", "property": "orbital make-up of the electronic states", "method": {"name": "r²SCAN, with Löwdin's projections of the states", "program": "our DFT code", "known_error": "In our tests on 61 crystals, our DFT code and VASP agreed within 0.05 eV on a centre and 1 point on a share nine times in ten, but another choice of orbitals often changes a share by 10 to 60% of itself, and typically moves a centre by 0.1 eV, or by 0.3 for an early metal's d and 0.7 for a metal's p."}, "notes": ["Our DFT code projects the states on free atoms' orbitals, made orthogonal by Löwdin's method, and our own script averages over energy, so counts and shares are approximate.", "A shell's centre is the mean energy of the middle 80% of its filled states, over all its element's atoms, and its marks are the means around their 10% and 90% points. Its count includes its share of the bonds, so a formally empty shell has one too.", "Energies are from the valence-band top, and states are counted down to −12 eV, or −17 for As 4s and As 4p. A shell may have gaps between its marks, so its centre is a mean and needn't be a level. Weight in a distant band can pull a mark far out, and the centre too.", "The shares of the highest filled and the lowest empty state are means over any states that are degenerate with them. Those within 0.3 eV can differ, since a flatter band nearby can outweigh that state.", "The rest of the states lies in shells that aren't named, such as most elements' outer s, or in no orbital, as between the atoms. Most metals' empty p shells aren't projected on, so their neighbours' counts and shares take in part of that weight.", "The empty d shell of Sr is projected on for the shares, and not for the counts.", "The d shell of Sr is wide enough to take in part of the neighbours' states, so its weight in the filled states can be too high.", "The remaining notes are on the crystal's structure and ground state.", "A non-collinear magnetic order, of which none was calculated, may be lower.", "r²SCAN can choose the wrong magnetic order, or give one to a crystal that really has none."], "caution": "The crystal's structure or ground state is in some doubt; see the notes after the results.", "values": {"filled_shells": {"Mn 3d": {"electrons_per_atom": 5.5, "centre_eV": -3.81, "lower_mark_eV": -4.9, "upper_mark_eV": -1.9}, "Cu 3d": {"electrons_per_atom": 9.8, "centre_eV": -3.25, "lower_mark_eV": -4.1, "upper_mark_eV": -2.2}, "As 4s": {"electrons_per_atom": 1.7, "centre_eV": -11.32, "lower_mark_eV": -11.7, "upper_mark_eV": -8.7}, "As 4p": {"electrons_per_atom": 4.7, "centre_eV": -3.16, "lower_mark_eV": -5.1, "upper_mark_eV": -1.4}}, "shares_within_0.3_eV_of_the_valence_band_top_percent": {"As 4p": 59, "Cu 3d": 19, "Mn 3d": 10, "Sr 4d": 7, "the rest": 5}, "shares_within_0.3_eV_of_the_conduction_band_bottom_percent": {"Sr 4d": 46, "Mn 3d": 37, "As 4p": 3, "Cu 3d": 1, "the rest": 14}, "shares_of_the_highest_filled_state_percent": {"As 4p": 63, "Cu 3d": 19, "Mn 3d": 10, "Sr 4d": 3, "the rest": 5}, "shares_of_the_lowest_empty_state_percent": {"Sr 4d": 53, "Mn 3d": 30, "As 4p": 3, "Cu 3d": 1, "the rest": 13}}, "structure": {"cell": {"a": 4.264, "c": 15.852}, "sites": [["Sr", "1a", 0, 0, 0], ["Sr", "2c", 0, 0, 0.2693], ["Mn", "2d", "1/3", "2/3", 0.4468], ["Cu", "2d", "1/3", "2/3", 0.8647], ["As", "2d", "1/3", "2/3", 0.1347], ["As", "2d", "1/3", "2/3", 0.6056]], "relaxed_in": "r²SCAN", "starting_structure": "a calculated one from the Alexandria database"}, "ground_state": {"method": "r²SCAN", "program": "our DFT code", "energy_above_hull_meV_per_atom": 0, "magnetic_order": "antiferromagnetic"}, "notes_on_the_results": {"notes": ["The remaining notes are on the crystal's structure and ground state.", "Calculated moments can open a gap as narrow as this crystal's in one that is really a metal, as r²SCAN's do in TaSe₂, though a real gap may also be wider."]}, "run_times": {"this_property": ["Our DFT code, r²SCAN single point with density of states, 2 runs (11 atoms, 192 k-points, 900-point k-mesh for the density of states, spin-polarised): 64 to 78 s each on 16 vCPUs (AMD EPYC).", "Of these, the runs added for the analysis of the shells (methods run: r²SCAN) used 17 vCPU-minutes.", "Of these, the runs added for the analysis of the band edges (methods run: r²SCAN) used 21 vCPU-minutes.", "A calculation may also rest on runs that weren't added for it."]}}